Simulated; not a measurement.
{"material": "amorphous SiO₂/largely crystalline HfO₂ with an oxide layer of 75% Ta and 25% Al", "family": "dipole layers between amorphous silica and largely crystalline hafnia", "design": {"dopant": "Al", "codopant": "Ta", "share": 75}, "added_cations_1e14_per_cm2": {"Al": 1.81, "Ta": 5.44}, "method": "Learned potentials made this structure. NEP89 quenched the two films, and PET-MAD relaxed them, and then, with every mass set to 25 u, melted the middle of the stack at 5000 K, held it at 3200 K for 4.5 ps, cooled it to 1400 K in 9 ps and then to 100 K, and relaxed it. r²SCAN at 500 eV (PAW, Γ point, dipole correction) then relaxed it for up to 12 steps, towards 0.12 eV/Å. Atoms tagged 0 stayed where the potentials put them, and those tagged 2 moved as one body. The undoped stacks' and crystalline oxides' values were calculated beforehand in the DFT code, with the same PAW files. A threshold shift is the vacuum step of a blank, which is the same stack with a layer of HfO₂, less this stack's.", "check_against_measurements": "This method missed its check: for six elements, differences between mean shifts were 0.32 V off, where 0.25 was allowed and predicting no change gives 0.44. That supports a large change's direction, and not its size. The other quantities are unchecked. Measured with Al alone, in other stacks: +40 mV for each 10¹⁴/cm² (Suarez-Segovia et al., IEEE Electron Device Letters), and +0.12 V for 0.56 nm of its oxide (Zheng et al., IEEE Transactions on Electron Devices, 2022).", "limits": "There is no silicon channel, gate metal or fixed charge, and the layer was put at the interface by hand. The potentials have no explicit long-range electrostatics. PET-MAD's energies favour large dipoles more than r²SCAN's do, so it probably exaggerates differences between layers. The slab's free faces can set its gap. The melt's height is fixed by an assumed volume for each oxide, which the added thickness mostly repeats.", "note": "This is one small glass. Its step scatters from glass to glass by 0.6 to 1.2 V, depending on the layer, so only the mean of many is a prediction. A state's shares are as the DFT code divides it among the atoms, and another division would give other shares.", "zero_of_the_shifts": "The blank only adds HfO₂ to HfO₂, which should shift nothing, yet its vacuum step lies 0.26 ± 0.05 V from that of the stack with no layer, for an unknown cause. So the zero of these shifts is unsure by about that much, and those from the blank were mostly more negative than the measured ones.", "threshold_shift_of_all_cells_V": {"mean": 0.017, "standard_error": 0.079, "cells": 126, "mean_from_the_stack_with_no_layer": 0.278}, "r2SCAN": {"vacuum_step_hafnia_less_silica_eV": -1.389, "slab_gap_eV": 4.229, "highest_filled_state_shares": {"Si": 0.01, "O": 0.95, "Hf": 0.02, "Ta": 0.01, "Al": 0.0}, "lowest_empty_state_shares": {"Si": 0.0, "O": 0.36, "Hf": 0.19, "Ta": 0.44, "Al": 0.0}, "threshold_shift_V": -0.029, "largest_force_left_eV_per_angstrom": 0.082, "dopants": {"Al": {"effective_coordination_number": 3.98, "oxygen_bond_angstrom": 1.774, "share_of_its_oxygens_on_Si": 0.12, "share_of_its_oxygens_on_Hf": 0.25}, "Ta": {"effective_coordination_number": 4.71, "oxygen_bond_angstrom": 1.92, "share_of_its_oxygens_on_Si": 0.25, "share_of_its_oxygens_on_Hf": 0.46}}, "Si_O_Si_bridges": 43, "oxygens_on_one_Si": 10, "O_O_bonds": 0}, "structure_from_the_learned_potentials": {"cell_angstrom": [10.5, 10.5, 29.0], "elements": "Si O O Si Si Si Si O O Si Si O Si O O O O O O Si O O Si O O O O Si O Si O Si O O O O O O Si O O O Si O Si O Si Si O Si O Si Si O O Si O O O O O O O Si O Si O O O O O O O O O Hf Hf Hf O O O Hf O Hf O Hf O Hf Hf Hf O O O Hf O O Hf Hf O O Hf Hf O O O Hf O O Hf O O Hf O O O O O Hf Hf O O Hf O O Hf O O Hf Hf O O O O O O O O O O O Hf O O O O O Ta O Ta O O O Al O O Ta O O O O O O O O Ta Ta Ta Al O O", "tags": "00011000001101010111011001100101111101110100111110001101111001001010101012121222221222212211211211212121112211121121212211221222211121121121112211111111111111111111111111", "positions_angstrom": [[0.76, 0.581, 5.709], [4.452, 4.374, 7.875], [8.65, 3.185, 6.598], [3.885, 3.291, 11.834], [9.842, 4.91, 10.329], [4.683, 7.5, 6.408], [5.706, 1.906, 5.802], [0.191, 9.733, 6.416], [2.17, 0.05, 5.057], [8.631, 1.666, 6.009], [5.995, 6.99, 10.333], [4.394, 7.107, 10.128], [9.533, 9.768, 7.558], [9.871, 3.873, 14.083], [4.379, 6.017, 5.796], [0.285, 4.078, 11.403], [1.183, 1.844, 6.634], [1.713, 0.216, 10.48], [8.926, 7.786, 12.471], [6.61, 1.781, 12.372], [5.341, 3.475, 5.537], [5.669, 10.124, 9.165], [7.221, 4.669, 11.982], [3.704, 10.429, 7.312], [3.813, 7.754, 7.764], [4.221, 10.225, 11.363], [10.351, 6.478, 10.294], [9.352, 4.511, 7.202], [2.787, 3.875, 5.898], [0.449, 4.551, 13.006], [4.206, 8.718, 5.418], [7.73, 6.327, 16.338], [10.276, 9.742, 9.023], [6.823, 4.966, 13.535], [7.445, 3.067, 11.807], [6.81, 0.454, 11.44], [7.197, 1.58, 5.259], [6.31, 8.416, 11.074], [3.216, 4.358, 8.958], [6.13, 5.631, 11.21], [8.646, 0.603, 7.252], [3.786, 4.041, 10.41], [1.56, 3.396, 6.846], [2.054, 3.38, 8.391], [3.156, 7.257, 9.116], [1.833, 4.202, 13.695], [10.305, 7.237, 11.742], [3.138, 0.854, 10.832], [2.041, 8.344, 9.436], [7.62, 7.162, 7.557], [9.89, 1.242, 5.016], [4.726, 0.668, 8.342], [5.743, 9.915, 10.796], [6.936, 9.108, 14.058], [8.622, 8.436, 7.554], [0.972, 9.363, 10.058], [6.997, 6.857, 9.044], [3.837, 1.43, 9.46], [2.742, 2.118, 11.791], [9.582, 4.357, 8.798], [0.354, 4.46, 6.567], [0.504, 8.666, 11.457], [4.675, 0.869, 5.082], [4.265, 4.461, 6.251], [5.125, 2.305, 12.066], [3.661, 10.243, 5.686], [2.478, 5.805, 8.973], [8.454, 5.859, 6.973], [0.351, 6.21, 12.883], [5.608, 1.663, 7.419], [8.549, 5.202, 11.264], [6.298, 7.531, 6.67], [7.694, 0.567, 17.961], [6.478, 1.645, 23.982], [7.523, 8.682, 19.583], [5.04, 1.644, 22.456], [5.837, 8.535, 18.372], [10.296, 5.139, 22.452], [6.153, 10.392, 22.169], [8.923, 5.138, 23.92], [3.627, 6.899, 21.977], [10.29, 1.643, 22.453], [2.237, 5.175, 20.08], [5.038, 8.645, 22.462], [3.625, 10.397, 21.974], [7.626, 10.392, 23.554], [8.885, 3.383, 21.969], [3.343, 6.923, 19.856], [7.628, 6.891, 23.554], [7.629, 3.388, 23.552], [4.577, 7.368, 13.835], [10.03, 8.47, 20.267], [3.667, 8.649, 23.934], [0.85, 5.106, 18.516], [6.274, 6.519, 15.584], [8.878, 6.893, 21.969], [6.072, 1.764, 18.671], [8.644, 0.017, 19.716], [1.226, 8.644, 23.981], [7.46, 5.244, 20.17], [2.376, 6.893, 23.558], [8.631, 3.417, 19.852], [6.162, 3.392, 22.161], [7.48, 1.659, 20.217], [9.907, 3.435, 18.158], [3.32, 3.367, 19.911], [0.912, 3.391, 22.161], [6.484, 5.14, 23.982], [7.003, 0.706, 15.76], [4.747, 1.69, 20.328], [4.724, 3.455, 18.461], [2.378, 3.391, 23.555], [0.918, 4.573, 16.348], [2.216, 8.838, 19.67], [0.905, 6.893, 22.168], [4.698, 8.585, 20.301], [0.903, 10.394, 22.168], [8.642, 6.91, 19.832], [2.374, 10.394, 23.558], [8.919, 8.643, 23.924], [3.045, 2.585, 15.662], [3.485, 10.467, 19.839], [3.669, 1.644, 23.93], [3.634, 3.39, 21.973], [5.963, 5.046, 18.818], [6.154, 6.894, 22.17], [1.232, 5.141, 23.981], [10.29, 8.644, 22.454], [5.045, 5.141, 22.457], [4.773, 10.35, 14.926], [7.324, 6.621, 17.915], [10.023, 5.116, 20.209], [8.875, 10.394, 21.967], [4.831, 6.74, 18.504], [10.0, 1.787, 20.206], [6.479, 8.642, 23.984], [4.726, 5.116, 20.404], [1.968, 3.398, 18.388], [1.226, 1.647, 23.983], [7.218, 3.471, 18.381], [0.812, 1.724, 18.537], [2.203, 1.558, 20.117], [3.672, 5.142, 23.926], [8.919, 1.638, 23.927], [5.095, 10.375, 18.602], [0.294, 1.643, 16.46], [3.466, 0.889, 16.085], [8.452, 4.901, 16.276], [5.24, 8.566, 15.268], [2.672, 0.623, 17.815], [5.47, 1.548, 16.636], [3.893, 5.096, 15.496], [0.5, 10.487, 15.761], [6.688, 9.146, 16.53], [1.934, 6.867, 18.274], [0.666, 8.425, 18.488], [8.742, 7.346, 15.546], [2.117, 0.074, 15.106], [10.41, 10.331, 18.677], [6.875, 1.409, 13.893], [8.329, 2.202, 15.884], [4.182, 4.502, 12.874], [9.59, 10.07, 14.715], [9.959, 6.875, 18.274], [9.672, 3.441, 15.97], [5.046, 5.586, 14.146], [8.648, 8.572, 14.146], [2.365, 4.178, 15.358], [0.664, 9.0, 16.735], [4.246, 8.435, 16.763]]}, "structure_after_r2SCAN": {"cell_angstrom": [10.5, 10.5, 29.0], "elements": "Si O O Si Si Si Si O O Si Si O Si O O O O O O Si O O Si O O O O Si O Si O Si O O O O O O Si O O O Si O Si O Si Si O Si O Si Si O O Si O O O O O O O Si O Si O O O O O O O O O Hf Hf Hf O O O Hf O Hf O Hf O Hf Hf Hf O O O Hf O O Hf Hf O O Hf Hf O O O Hf O O Hf O O Hf O O O O O Hf Hf O O Hf O O Hf O O Hf Hf O O O O O O O O O O O Hf O O O O O Ta O Ta O O O Al O O Ta O O O O O O O O Ta Ta Ta Al O O", "tags": "00011000001101010111011001100101111101110100111110001101111001001010101012121222221222212211211211212121112211121121212211221222211121121121112211111111111111111111111111", "positions_angstrom": [[0.76, 0.581, 5.709], [4.452, 4.374, 7.875], [8.65, 3.185, 6.598], [3.893, 3.324, 11.824], [9.865, 4.984, 10.265], [4.683, 7.5, 6.408], [5.706, 1.906, 5.802], [0.191, 9.733, 6.416], [2.17, 0.05, 5.057], [8.631, 1.666, 6.009], [6.01, 7.071, 10.319], [4.407, 7.155, 10.132], [9.533, 9.768, 7.558], [9.879, 3.997, 13.821], [4.379, 6.017, 5.796], [0.395, 4.17, 11.242], [1.183, 1.844, 6.634], [1.735, 0.27, 10.426], [8.91, 7.819, 12.3], [6.647, 1.878, 12.187], [5.341, 3.475, 5.537], [5.635, 10.067, 9.103], [7.258, 4.732, 11.928], [3.704, 10.429, 7.312], [3.813, 7.754, 7.764], [4.232, 10.25, 11.34], [10.32, 6.565, 10.164], [9.352, 4.511, 7.202], [2.787, 3.875, 5.898], [0.518, 4.654, 12.826], [4.206, 8.718, 5.418], [7.76, 6.613, 16.061], [10.279, 9.775, 9.012], [6.843, 4.922, 13.488], [7.363, 3.171, 11.509], [6.792, 0.571, 11.233], [7.197, 1.58, 5.259], [6.34, 8.489, 11.049], [3.22, 4.358, 8.954], [6.179, 5.769, 11.257], [8.646, 0.603, 7.252], [3.842, 4.023, 10.374], [1.56, 3.396, 6.846], [2.054, 3.38, 8.391], [3.163, 7.273, 9.121], [1.888, 4.272, 13.511], [10.313, 7.306, 11.62], [3.154, 0.889, 10.821], [2.056, 8.376, 9.415], [7.62, 7.162, 7.557], [9.89, 1.242, 5.016], [4.726, 0.668, 8.342], [5.738, 9.958, 10.731], [6.958, 9.29, 13.778], [8.622, 8.436, 7.554], [0.998, 9.416, 10.017], [7.005, 6.869, 9.043], [3.884, 1.459, 9.464], [2.752, 2.151, 11.776], [9.582, 4.357, 8.798], [0.354, 4.46, 6.567], [0.531, 8.737, 11.418], [4.675, 0.869, 5.082], [4.265, 4.461, 6.251], [5.109, 2.337, 12.174], [3.661, 10.243, 5.686], [2.492, 5.813, 9.008], [8.454, 5.859, 6.973], [0.432, 6.307, 12.734], [5.608, 1.663, 7.419], [8.63, 5.255, 11.29], [6.298, 7.531, 6.67], [7.643, 0.817, 17.648], [6.347, 1.95, 23.629], [7.43, 8.971, 19.271], [4.909, 1.949, 22.103], [5.778, 8.843, 18.046], [10.164, 5.444, 22.099], [6.021, 10.698, 21.816], [8.792, 5.443, 23.567], [3.495, 7.204, 21.624], [10.159, 1.948, 22.1], [2.147, 5.474, 19.724], [4.906, 8.95, 22.109], [3.493, 10.702, 21.621], [7.494, 10.697, 23.201], [8.753, 3.689, 21.616], [3.264, 7.22, 19.493], [7.497, 7.197, 23.201], [7.498, 3.694, 23.199], [4.58, 7.516, 13.58], [9.924, 8.789, 19.918], [3.536, 8.954, 23.581], [0.793, 5.41, 18.164], [6.312, 6.774, 15.3], [8.747, 7.199, 21.616], [6.0, 2.071, 18.342], [8.577, 0.293, 19.392], [1.095, 8.949, 23.628], [7.356, 5.537, 19.844], [2.244, 7.199, 23.206], [8.549, 3.712, 19.506], [6.03, 3.697, 21.808], [7.392, 1.952, 19.87], [9.866, 3.691, 17.842], [3.247, 3.667, 19.557], [0.781, 3.696, 21.808], [6.353, 5.445, 23.629], [7.036, 0.922, 15.528], [4.652, 1.991, 19.974], [4.662, 3.749, 18.115], [2.246, 3.697, 23.202], [0.921, 4.855, 16.059], [2.124, 9.131, 19.336], [0.773, 7.199, 21.815], [4.592, 8.889, 19.949], [0.771, 10.7, 21.815], [8.563, 7.195, 19.486], [2.242, 10.7, 23.205], [8.788, 8.949, 23.571], [3.078, 2.782, 15.453], [3.402, 10.76, 19.485], [3.537, 1.949, 23.577], [3.502, 3.695, 21.62], [5.891, 5.351, 18.468], [6.022, 7.2, 21.818], [1.1, 5.446, 23.628], [10.158, 8.95, 22.101], [4.913, 5.446, 22.104], [4.812, 10.607, 14.531], [7.304, 6.904, 17.619], [9.92, 5.422, 19.85], [8.744, 10.7, 21.614], [4.77, 7.054, 18.146], [9.91, 2.072, 19.874], [6.348, 8.948, 23.631], [4.623, 5.427, 20.038], [1.903, 3.677, 18.06], [1.095, 1.952, 23.63], [7.154, 3.771, 18.041], [0.754, 2.001, 18.222], [2.117, 1.846, 19.784], [3.541, 5.448, 23.573], [8.787, 1.944, 23.574], [5.033, 10.679, 18.265], [0.296, 1.919, 16.117], [3.5, 1.071, 15.79], [8.508, 5.208, 15.99], [5.224, 8.819, 14.909], [2.613, 0.862, 17.499], [5.468, 1.792, 16.299], [3.929, 5.312, 15.333], [0.532, 10.78, 15.398], [6.646, 9.391, 16.235], [1.876, 7.164, 17.921], [0.599, 8.729, 18.142], [8.765, 7.681, 15.337], [2.154, 0.322, 14.756], [10.324, 10.623, 18.327], [7.142, 1.517, 13.642], [8.271, 2.496, 15.694], [4.193, 4.607, 12.771], [9.624, 10.336, 14.39], [9.901, 7.186, 17.932], [9.65, 3.672, 15.708], [5.086, 5.741, 13.959], [8.684, 8.816, 13.871], [2.405, 4.379, 15.172], [0.672, 9.314, 16.402], [4.187, 8.8, 16.396]]}, "run_times": ["melt and quench of 2 cells with the learned potential PET-MAD, 64 runs (170 atoms): 2,696 to 5,265 s each on 4 vCPUs (AMD EPYC, Intel Xeon).", "r²SCAN relaxation, 128 runs (170 atoms): 122 to 1,030 s each on 16 vCPUs (AMD EPYC, Intel Xeon).", "HSE06 single point, 4 runs (170 atoms): 577 to 1,175 s each on 16 vCPUs (Intel Xeon)."]}